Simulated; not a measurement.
{"property": "how strain changes a hop's barrier", "host": "fcc Ag", "formula": "Ag", "defect": "vanadium on a site of Ag paired with a vacancy of Ag", "symbol": "V_Ag–v_Ag", "method": "Plane-wave PAW DFT, in a supercell of 108 sites with 4×4×4 k-points, Methfessel–Paxton smearing of 0.2 eV and the defect's own symmetry, at 0 K and without vibrations, dispersion or spin–orbit coupling. The starts are the lowest form and the highest saddle of the lowest path for long-range travel that a search with elastic bands had found in r²SCAN, without strain and with an older build. That path keeps the vacancy within 4.2 Å of the guest. PBEsol relaxed the atoms to 0.005 eV/Å without strain, and to 0.01 at each strain of the series. The saddle, to twice those forces, came from a minimum-mode search on 2×2×2 k-points that tested its curvature and order once but not its ends, and was mostly followed by relaxations across that mode and our own Newton steps along it. r²SCAN and RPBE each moved the atoms again, without strain. Each method has its own lattice and elastic constants, and its cutoff's middle is 390 eV in PBEsol, 450 eV in r²SCAN and 390 eV in RPBE. Each relaxed cell was searched for lower electronic states of that symmetry. A strained one starts from the unstrained structure and magnetic order, so another form may come lower under strain. Dipoles come from the stress less the perfect supercell's, averaged over the defect's own symmetry.", "known_error": "This kind missed its check against measurements. The main methods missed five measured migration volumes, all small and four of them in metals, by 93% of their mean size on average, and one in its sign. PBEsol came within 15% on average of ten activation volumes of diffusion in Cu, Ag, Au and Al, but those are mostly the vacancy's formation. Five interstitials' anisotropies at rest in bcc metals came within 4% on average, though four were measured only as one range. No compound or saddle's anisotropy was checked. The k-mesh suits the barrier and the migration volume, in which its error mostly cancels, but is coarse for each state's own relaxation volume and dipole. ", "definitions": "Strain and stress are positive in tension. The conventional cell's a lies along x and its b in the plane of x and y, and tensors are listed as xx, yy, zz, yz, xz and xy. The elastic dipole is minus the formation energy's slope in the strain, with the atoms' chemical potentials fixed. The relaxation volume is that energy's slope in the pressure, where 1 Å³ is 6.24 meV/GPa. It's the crystal's change of volume at a fixed number of sites. An atom's listed neighbours are only its nearest, and may leave out bonds that are over about a tenth longer. So these volumes and the series leave out the new site that a vacancy's atom may take elsewhere, which its formation volume and enthalpy would include. The barrier is the saddle's energy over the lowest form's, which needn't lie beside it, and leaves out the defect's formation. The migration dipole is the saddle's less the mean over the lowest form's orientations, and a positive migration volume means that pressure raises the barrier. Under biaxial strain the crystal is a film on the named plane with a free face, and under uniaxial stress a bar along the named direction with free sides, both by linear elasticity. Slopes are for the printed orientation under each equivalent plane or direction. The series takes at each sign the one that lowers the energy most, as if the defect could turn, and does so for the form and the saddle separately, so it gives the easiest copy of this hop, which needn't be enough for long-range travel. The barrier's slopes hold only while a strain splits the lowest form's orientations by less than kT.", "notes": ["In this host even 6×6×6 k-points leave a solute's relaxation volume somewhat uncertain. ", "Another saddle on the path lay within 0.15 eV of this one, and could become the highest under strain.", "Another form lay within 0.15 eV of the lowest, and could fall below it under strain."], "host_crystal": {"space_group": "Fm-3m", "a_b_c_Å": {"PBEsol": [4.054, 4.054, 4.054], "r²SCAN": [4.105, 4.105, 4.105], "RPBE": [4.211, 4.211, 4.211]}, "volume_per_atom_Å3": {"PBEsol": 16.65, "r²SCAN": 17.29, "RPBE": 18.67}, "bulk_modulus_GPa": {"PBEsol": 119, "r²SCAN": 103, "RPBE": 74}, "elastic_constants_in_PBEsol_GPa": {"C11": 144, "C12": 106, "C44": 53}}, "lowest_form": {"structure_in_PBEsol": {"point_group_within_0.04_Å": "4mm", "in_words": "One V has 12 Ag at 2.84 to 2.85 Å, and lies on a site of Ag, which in the perfect crystal has 12 neighbours at a mean 2.87 Å. A site of Ag, which in the perfect crystal has 12 neighbours at a mean 2.87 Å, is empty, with 12 Ag at 2.82 to 2.83 Å from its middle. The largest moments, in μB, are 2.60 on V.", "nearest_atoms_Å": ["V 2.02 0.00 0.00", "Ag -0.01 1.99 0.00", "Ag -0.01 0.00 1.99", "Ag -2.02 2.00 2.00", "Ag -0.01 -1.99 0.00", "Ag -0.01 0.00 -1.99", "Ag -2.02 -2.00 2.00", "Ag -2.02 2.00 -2.00", "Ag -2.02 -2.00 -2.00", "Ag -4.03 2.00 0.00", "Ag -4.03 0.00 2.00", "Ag -4.03 -2.00 0.00", "Ag -4.03 0.00 -2.00", "Ag 2.02 2.01 2.01", "Ag 2.02 -2.01 2.01", "Ag 2.02 2.01 -2.01", "Ag 2.02 -2.01 -2.01", "Ag 4.04 2.01 0.00", "Ag 4.04 0.00 2.01", "Ag 4.04 -2.01 0.00"]}, "change_in_the_cell's_moment_μB": {"PBEsol": 3.5, "r²SCAN": 3.9, "RPBE": 3.8}, "guest's_moment_μB": {"PBEsol": 2.6, "r²SCAN": 2.9, "RPBE": 2.9}, "Bader_charges_and_volumes_in_PBEsol": "V +0.94 e and 12.4 Å³", "elastic_dipole_eV": {"PBEsol": [-4.7, -4.7, -4.7, 0.0, 0.0, 0.0], "r²SCAN": [-4.0, -4.0, -4.0, 0.0, 0.0, 0.0], "RPBE": [-2.8, -2.7, -2.7, 0.0, 0.0, 0.0]}, "relaxation_volume_Å3": {"PBEsol": -6.3, "r²SCAN": -6.2, "RPBE": -6.0}}, "saddle": {"structure_in_PBEsol": {"point_group_within_0.04_Å": "mmm", "in_words": "One V lies between the sites, with 4 Ag at 2.64 Å. A site of Ag, which in the perfect crystal has 12 neighbours at a mean 2.87 Å, is empty, with 7 Ag at 2.73 to 2.82 Å and 4 Ag at 3.00 Å from its middle. A second has the same distances. The largest moments, in μB, are 2.79 on V.", "nearest_atoms_Å": ["V 0.00 0.00 0.00", "Ag -1.04 -1.04 2.19", "Ag 1.04 1.04 2.19", "Ag -1.04 -1.04 -2.19", "Ag 1.04 1.04 -2.19", "Ag -2.92 -0.95 0.00", "Ag 0.95 2.92 0.00", "Ag 2.92 0.95 0.00", "Ag -0.95 -2.92 0.00", "Ag -2.99 2.99 0.00", "Ag 2.99 -2.99 0.00", "Ag -2.99 1.00 2.01", "Ag -1.00 2.99 2.01", "Ag 2.99 -1.00 2.01", "Ag 1.00 -2.99 2.01", "Ag -2.99 1.00 -2.01", "Ag -1.00 2.99 -2.01", "Ag 2.99 -1.00 -2.01", "Ag 1.00 -2.99 -2.01"]}, "change_in_the_cell's_moment_μB": {"PBEsol": 3.4, "r²SCAN": 3.3, "RPBE": 3.5}, "guest's_moment_μB": {"PBEsol": 2.8, "r²SCAN": 2.9, "RPBE": 3.0}, "Bader_charges_and_volumes_in_PBEsol": "V +0.93 e and 15.3 Å³", "elastic_dipole_eV": {"PBEsol": [-4.9, -4.9, 1.4, 0.0, 0.0, 0.8], "r²SCAN": [-3.9, -3.9, 1.4, 0.0, 0.0, 1.1], "RPBE": [-3.2, -3.2, 1.8, 0.0, 0.0, 0.7]}, "relaxation_volume_Å3": {"PBEsol": -3.7, "r²SCAN": -3.3, "RPBE": -3.4}}, "hop": {"largest_moves_between_its_ends": "V by (-2.0, 2.0, 0.0) Å", "barrier_eV": {"PBEsol": 0.89, "r²SCAN": 0.71, "RPBE": 0.76}, "migration_dipole_eV": {"PBEsol": [-0.2, -0.2, 6.1, 0.0, 0.0, 0.8], "r²SCAN": [0.1, 0.1, 5.3, 0.0, 0.0, 1.1], "RPBE": [-0.5, -0.5, 4.5, 0.0, 0.0, 0.7]}, "migration_volume_Å3": {"PBEsol": 2.5, "r²SCAN": 2.8, "RPBE": 2.5}, "slopes_of_the_barrier": {"meV_per_%_of_biaxial_strain": {"(1 1 1), (1 1 -1)": {"PBEsol": -12, "r²SCAN": -7, "RPBE": -5}, "(1 -1 -1), (1 -1 1)": {"PBEsol": -31, "r²SCAN": -33, "RPBE": -22}}, "meV_per_%_of_strain_under_uniaxial_stress": {"[1 0 0], [0 1 0]": {"PBEsol": 27, "r²SCAN": 22, "RPBE": 22}, "[0 0 1]": {"PBEsol": -63, "r²SCAN": -53, "RPBE": -49}}}, "classical_rates_with_an_assumed_prefactor_of_1e13_per_s": {"at_400_°C": {"log10_of_hops_per_s": {"PBEsol": 6.4, "r²SCAN": 7.7, "RPBE": 7.3}, "factor_at_1_GPa_of_pressure": {"PBEsol": 0.76, "r²SCAN": 0.74, "RPBE": 0.76}, "range_of_the_methods_in_decades": 1.3}}}, "agreement_of_the_methods": "Each of the defect's volumes and slopes has 3 methods. Of the 7 that aren't close to zero, they agree on every sign, and their range is a median 20% of the largest size.", "series_in_PBEsol": {"hydrostatic_pressure": {"volume_change_%": [-1.5, 0.0, 1.5], "pressure_GPa": [1.87, 0.0, -1.7], "lowest_form": {"mean_distance_from_V_to_its_12_nearest_Ag_Å": [2.833, 2.847, 2.861], "mean_distance_from_an_empty_site_of_Ag_to_its_neighbours_Å": [2.812, 2.828, 2.844]}, "saddle": {"mean_distance_from_V_to_its_4_nearest_Ag_Å": [2.621, 2.636, 2.651], "mean_distance_from_an_empty_site_of_Ag_to_its_neighbours_less_any_that_has_left_its_site_Å": [2.851, 2.867, 2.883]}, "barrier_eV": [0.915, 0.887, 0.859]}, "biaxial_strain_on_(1 1 1)_unless_another_is_named": {"strain_%": [-2.0, -1.0, 0.0, 1.0, 2.0], "stress_GPa": [-4.72, -2.18, 0.0, 1.84, 3.35], "volume_change_per_unit_strain": 1.12, "lowest_form": {"mean_distance_from_V_to_its_12_nearest_Ag_Å": [2.826, 2.836, 2.847, 2.858, 2.868], "mean_distance_from_an_empty_site_of_Ag_to_its_neighbours_Å": [2.801, 2.814, 2.828, 2.84, 2.854]}, "saddle": {"plane": ["(1 1 1)", "(1 1 1)", null, "(1 -1 -1)", "(1 -1 -1)"], "mean_distance_from_V_to_its_4_nearest_Ag_Å": [2.621, 2.629, 2.636, 2.651, 2.667], "mean_distance_from_an_empty_site_of_Ag_to_its_neighbours_less_any_that_has_left_its_site_Å": [2.845, 2.856, 2.867, 2.88, 2.895]}, "barrier_eV": [0.918, 0.9, 0.887, 0.852, 0.815]}, "uniaxial_stress_along_[1 0 0]_unless_another_is_named": {"strain_%": [-1.0, 0.0, 1.0], "stress_GPa": [-0.51, 0.0, 0.56], "volume_change_per_unit_strain": 0.15, "lowest_form": {"mean_distance_from_V_to_its_12_nearest_Ag_Å": [2.846, 2.847, 2.849], "mean_distance_from_an_empty_site_of_Ag_to_its_neighbours_Å": [2.826, 2.828, 2.829]}, "saddle": {"direction": ["[1 0 0]", null, "[0 0 1]"], "mean_distance_from_V_to_its_4_nearest_Ag_Å": [2.638, 2.636, 2.646], "mean_distance_from_an_empty_site_of_Ag_to_its_neighbours_less_any_that_has_left_its_site_Å": [2.865, 2.867, 2.869]}, "barrier_eV": [0.859, 0.887, 0.825]}}, "run_times": ["PBEsol relaxation and search for lower states of the perfect supercell, in the DFT code (108 atoms): 141 s on 16 vCPUs (AMD EPYC).", "PBEsol relaxation and search for lower states, in the DFT code (107 atoms): 259 s on 32 vCPUs (AMD EPYC).", "PBEsol relaxations and searches for lower states under strain of the perfect supercell, in the DFT code, 5 runs (108 atoms): 257 to 901 s each on 16 vCPUs (AMD EPYC).", "PBEsol relaxations and searches for lower states under strain, in the DFT code, 3 runs (107 atoms): 697 to 5,787 s each on 32 vCPUs (AMD EPYC, Intel Xeon).", "PBEsol saddle search, in the DFT code (107 atoms): 736 s on 32 vCPUs (AMD EPYC).", "PBEsol saddle search and search for lower states, in the DFT code (107 atoms): 780 s on 32 vCPUs (Intel Xeon).", "PBEsol saddle searches and searches for lower states under strain, in the DFT code, 3 runs (107 atoms): 618 to 1,542 s each on 32 vCPUs (AMD EPYC, Intel Xeon).", "r²SCAN relaxation and search for lower states of the perfect supercell, in the DFT code (108 atoms): 236 s on 16 vCPUs (AMD EPYC).", "r²SCAN relaxation and search for lower states, in the DFT code (107 atoms): 598 s on 32 vCPUs (Intel Xeon).", "r²SCAN saddle search and search for lower states, in the DFT code (107 atoms): 1,715 s on 32 vCPUs (Intel Xeon).", "RPBE relaxation and search for lower states of the perfect supercell, in the DFT code (108 atoms): 69 s on 16 vCPUs (AMD EPYC).", "RPBE relaxation and search for lower states, in the DFT code (107 atoms): 167 s on 32 vCPUs (AMD EPYC).", "RPBE saddle search and search for lower states, in the DFT code (107 atoms): 175 s on 32 vCPUs (AMD EPYC)."]}